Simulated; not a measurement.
{"formula": "NaFe2O3", "space_group": "P2_1/m", "property": "magnetic ordering temperature, exchange couplings and magnons", "method": {"name": "r²SCAN linear response, with a classical Monte Carlo", "program": "The DFT code and UppASD 6.0.2", "known_error": "On insulators it came within a fifth of the measured ordering temperature for 10 of 16 in our first test, but within a quarter for only 3 of 11 in a second, where it gave 0.5 to 5 times the measured one."}, "notes": ["These values belong to the calculated collinear order, which may well not be the real one, and another order would have others.", "The spins are turned slightly, with all the electrons free to relax, and the energy is mapped on E = −Σ J e·e over pairs of unit vectors, so a positive J favours parallel spins.", "The response is on a k-mesh of 768 points, with 132 empty bands and a smearing of 0.1 eV.", "The response leaves out the U with which the crystal was relaxed.", "The Curie–Weiss temperature is much rougher than an ordering temperature, and can have the wrong sign where couplings compete.", "An element's sites are numbered as they come in the structure.", "The remaining notes are on the crystal's structure and ground state.", "In our tests on oxides, the gap in r²SCAN with a U missed measured ones by 0.5 eV on average, and was about as often too wide as too narrow.", "r²SCAN+U can choose the wrong magnetic order, or give one to a crystal that really has none.", "With a U, an order of the d orbitals can distort a crystal far more than it really does."], "caution": "Some of these results are doubtful; see the notes after them.", "values": {"curie_temperature_K": null}, "structure": {"cell": {"a": 5.401, "b": 3.051, "c": 7.703, "beta": 90.55}, "sites": [["Na", "2e", 0.2448, 0.25, 0.0037], ["Fe", "2e", 0.591, 0.25, 0.3296], ["Fe", "2e", 0.912, 0.25, 0.6657], ["O", "2e", 0.275, 0.25, 0.4964], ["O", "2e", 0.5671, 0.25, 0.7981], ["O", "2e", 0.9082, 0.25, 0.2096]], "relaxed_in": "r²SCAN+U (U = 2.5 eV on Fe)", "starting_structure": "a calculated one from the Materials Project"}, "ground_state": {"method": "r²SCAN+U", "program": "dft", "energy_above_hull_meV_per_atom": 15, "magnetic_order": "ferrimagnetic"}, "notes_on_the_results": {"notes": ["Since this calculation closes the gap, none of the figures below is given as a value.", "In this calculation it is a metal, although the ground state has a gap, so what follows are a metal's couplings and may be far from the insulator's. Its spins are Fe1 4.59 and Fe2 4.10 μB, with what they induce around them. The moment on O2 (0.17 μB) counts as induced, and not as a spin.", "The chief couplings in meV, each with the first atom's number of such neighbours and how their spins lie: Fe1–Fe1 +18.7 (2 at 3.05 Å, parallel), +5.8 (2 at 3.20 Å, parallel), −0.34 (2 at 5.38 Å, parallel), +0.15 (2 at 5.38 Å, parallel); Fe2–Fe2 +9.7 (2 at 3.05 Å, parallel), +27.5 (2 at 3.13 Å, parallel); Fe1–Fe2 +16.8 (1 at 3.10 Å, opposed), +7.4 (2 at 3.10 Å, opposed), −4.6 (2 at 3.10 Å, opposed), −14.3 (2 at 4.35 Å, opposed), −14.4 (1 at 4.51 Å, opposed). They are chosen by strength, number and nearness, and the strongest left out is Fe1–Fe1 +2.5 (2 at 6.10 Å, parallel).", "All of one atom's couplings add up to: Fe1 +70.1, Fe2 +90.8 meV. In such a sum each counts as positive where it favours this order. The model fades them out between 7 and 14 Å, and each sum is of the faded ones, though the chief couplings are given whole. In the model, parallel spins lie 14 meV per spin above this order, with the structure held.", "Cooled in UppASD, the model ends in a spiral or canted state, 0.90 meV per spin below this order. That gain is 2.2% of the cooled state's energy. In that state the Fe1–Fe2 pairs at 3.10 Å that are opposed in this order have a mean cosine of −0.60, and the Fe1–Fe2 pairs at 4.51 Å that are opposed in this order have a mean cosine of −0.50.", "In a classical Monte Carlo (UppASD) the cooled state orders at 111 K, against 328 K in mean field. That state isn't the collinear order that was calculated. Couplings from small turns may not hold so far from the calculated order, so they suggest only that turning some spins would lower it. In one direction its order has next to no stiffness, since its layers or chains are hardly coupled or since couplings cancel, and a lone layer or chain of such spins never quite orders. So the Monte Carlo's figure is only an estimate: the temperature at which the order spreads across the finite sample that was simulated, or across one of its layers. Whether and where the real crystal orders would depend on its anisotropy and on quantum fluctuations, which are left out. The Curie–Weiss temperature is +201 K. In a ferrimagnet the Curie–Weiss temperature describes only the susceptibility far above the transition, and says little about the transition itself.", "The remaining notes are on the crystal's structure and ground state.", "The crystal's relaxation began in space group P-3m1 with 6 atoms in the primitive cell, and didn't keep that symmetry.", "The lowest calculated mixture of competing phases rests on the fitted energy of Fe, with which that metal's compounds are usually off by 0.1 eV for each of its atoms, and seldom by over 0.3. Alloys and other metal-rich compounds of Fe are left out in r²SCAN+U, and one of them might lower the mixture.", "Against the structure on which the magnetic orders were first compared, the lowest one's relaxation strains the crystal by up to 2.0% and shifts atoms by up to 0.21 Å."]}, "run_times": {"this_property": ["r²SCAN single point (12 atoms, 120 k-points, spin-polarised, light settings): 27 s on 4 vCPUs (AMD EPYC).", "r²SCAN single point with exchange couplings (12 atoms, 768 k-points, spin-polarised): 70 min on 16 vCPUs (AMD EPYC).", "UppASD, classical Heisenberg Monte Carlo temperature scan with the model's ground state (4 spins and 742 couplings per cell, supercells of some thousands of spins): 4.0 min on 16 vCPUs (AMD EPYC).", "Together these used 20 vCPU-hours."]}}